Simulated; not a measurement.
{"formula": "KNH2SO3", "space_group": "Pbcm", "property": "surface energy and band edges", "of": {"face": "(1 0 0)", "termination": "O, with S at 1.46 Å beneath it as cut"}, "method": {"name": "r²SCAN on a slab, with HSE06 for the band edges that are marked so", "program": "dft", "known_error": "In our tests on ten faces, ionisation energies were on average 0.4 eV off in HSE06 and 0.8 in r²SCAN, and up to 1.1 and 1.7 too low (MgO), and seven faces' affinities 0.3 and 0.4 eV off on average, and up to 0.9 and 1.2; the surface energy is untested."}, "notes": ["The band edges are the crystal's own, and leave out the face's states in the gap.", "The cut isn't flat, but goes round some atoms.", "The cut breaks 11.8 K–O (2.73 Å) bonds per nm², for the two new faces together.", "The slab is bare and stoichiometric. A learned potential (PET-OMat) chose its cut and starting positions, from which r²SCAN relaxed it, with its middle held. A reconstruction may have been missed.", "The remaining notes are on the crystal's structure and ground state.", "The gap in r²SCAN is typically 20 to 30% too narrow, by our tests."], "caution": "Some of these results are doubtful; see the notes after them.", "values": {"surface_energy_J_per_m2": 0.37, "ionisation_energy_eV": 8.19, "electron_affinity_eV": 2.18, "ionisation_energy_hse06_eV": 9.03, "electron_affinity_hse06_eV": 1.89, "gap_at_face_eV": 5.38, "filled_surface_states_above_valence_top_eV": 0.4, "empty_surface_states_below_conduction_bottom_eV": 0.24, "tensile_surface_stress_averaged_over_directions_N_per_m": 0.0, "outer_atoms_move_out_from_slab_middle_A": {"O": -0.04}}, "structure": {"cell": {"a": 5.915, "b": 8.299, "c": 8.194}, "sites": [["K", "4c", 0.1528, 0.25, 0], ["N", "4d", 0.2122, 0.6801, 0.25], ["H", "8e", 0.2638, 0.6185, 0.1489], ["S", "4d", 0.328, 0.8622, 0.25], ["O", "4d", 0.4252, 0.3472, 0.25], ["O", "8e", 0.2421, 0.5636, 0.6005]], "relaxed_in": "r²SCAN", "starting_structure": "a calculated one from the Materials Project", "slab": {"atoms": 96, "thickness_A": 17.7, "surface_cell": {"a": 8.19, "b": 8.3, "gamma": 90.0}}}, "ground_state": {"method": "r²SCAN", "program": "dft", "energy_above_hull_meV_per_atom": 69, "magnetic_order": "none"}, "notes_on_the_results": {"notes": ["The gap is wider than any in our tests, so the band edges may be off by more than in those.", "Another cut of this face gives 0.28 J/m²."]}, "run_times": {"this_property": ["The learned potential PET-OMat, first guess at the structure, which DFT may not use (32 atoms): 11 s on 4 vCPUs (Intel Xeon).", "The learned potential PET-OMat, screening and relaxations of candidate slabs, 3 runs (at most 128 atoms): from 2.8 min (1 face) to 15 min (12 faces) on 16 vCPUs, summing to 22 min.", "r²SCAN relaxation in a fixed cell, 8 runs (cell with vacuum): from 21 s (64 atoms, 4 k-points, 6 steps) to 44 s (96 atoms, 6 k-points, 7 steps) on 16 vCPUs (AMD EPYC), summing to 4.1 min.", "r²SCAN single point, 10 runs (cell with vacuum): from 9 s (64 atoms, 6 k-points) to 33 s (96 atoms, 8 k-points) on 16 vCPUs (AMD EPYC), summing to 3.2 min.", "r²SCAN single point, 5 runs: from 18 s (32 atoms, 45 k-points) to 50 s (64 atoms, 4 k-points, cell with vacuum) on 4 vCPUs (Intel Xeon), summing to 2.8 min.", "r²SCAN single point with band energies, 4 runs (96 atoms, cell with vacuum): from 36 s (9 k-points, bands at 16 k-points) to 66 s (8 k-points, bands at 22 k-points) on 16 vCPUs (AMD EPYC), summing to 3.5 min.", "r²SCAN single point with band energies (32 atoms, 16 k-points, bands at 1 k-point): 28 s on 4 vCPUs (Intel Xeon).", "HSE06 single point (32 atoms, 16 k-points): 18 s on 16 vCPUs (AMD EPYC).", "HSE06 single point, 4 runs (64 atoms, cell with vacuum): from 36 s (4 k-points) to 81 s (6 k-points) on 16 vCPUs (AMD EPYC), summing to 4.2 min.", "Together these used 10 vCPU-hours.", "These runs were for 4 cuts of its faces together."]}}